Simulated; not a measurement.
{"material": "amorphous Zr₃₁Ti₂₈Al₂₃Lu₁₈ oxide", "family": "amorphous high-κ oxides", "design": {"base": "Ti", "second": "Lu", "second_percent": 18, "third": "Al", "third_percent": 23, "fourth": "Zr", "fourth_percent": 31, "nitrogen": 0}, "nominal_atomic_percent": {"Al": 8.23, "Lu": 6.44, "O": 64.22, "Ti": 10.02, "Zr": 11.09}, "method": "One cell of this glass, which learned potentials quenched from the melt and DFT then relaxed. One cell's values scatter about the glass's. Springs kept the hot anions from pairing. So fast a quench leaves more disorder than a real glass has, and the composition may really crystallise or unmix. VASP then calculated the cells in r²SCAN+rVV10 at one k-point, without spin. A cell counts as relaxed if no force is over 0.15 eV/Å. A learned potential proposes how the ions follow a strain or a field, and directions in which it slides are pinned. That can leave one cell's modulus a fifth too high. The moduli are Voigt's averages, an upper bound. Neighbours are counted within 1.32 times the cation's usual distance to its three nearest anions, and their means are over the cations. The mean bond length averages each kind of bond's median. The formation energy is from the elements' crystals and molecules, whose runs had their own cutoff and k-meshes, with no correction. The electrons' responses are plain r²SCAN's. The spectrum is of independent electrons on a finer mesh, with the empty bands raised by HSE06's shift. Tauc's line is fitted where α is 30,000 to 200,000 per cm, and no gap is given where it ends well below the cells' lowest transitions. The index is at 633 nm, from ε∞ in a finite field, with that spectrum's dispersion.", "check_against_measurements": {"summary": "Against measurements on dense films and bulk glasses of oxides and oxynitrides, this method's mean error, and its root-mean-square error in a change, were: density 1% low and 5% (45 cases); Young's modulus 18% low and 21% (29 cases); index 1% high and 3% (34 cases); dielectric constant κ 3% low and 37% (76 cases); Tauc gap 13% low and 23% (31 cases, and 1 with no value). Over amorphous materials of all sorts, they were 1% high and 2% for 50 bond lengths, and 1% high and 13% for 53 coordination numbers. No formation energy or thermal conductivity was compared.", "properties": {"density": {"bar": "met", "least_change_taken_as_resolved": "12%"}, "Young's modulus": {"bar": "missed, with an error in a change of 21% (23% among films), against a bar of 11% and 64% for predicting no change", "least_change_taken_as_resolved": "26%"}, "refractive index": {"bar": "missed, with an error in a change of 4.1% among films, against a bar of 3.5% and 19% for predicting no change", "least_change_taken_as_resolved": "7%"}, "dielectric constant κ": {"bar": "missed, with an error in a change of 37% (45% among films), against a bar of 15% and 90% for predicting no change", "least_change_taken_as_resolved": "57%"}, "Tauc gap": {"bar": "missed, with an error in a change of 23%, against a bar of 9% and 39% for predicting no change", "least_change_taken_as_resolved": "26%"}, "mean bond length": {"bar": "missed, with an error in a change of 2.7% among films, against a bar of 2% and 22% for predicting no change", "least_change_taken_as_resolved": "4%"}, "mean coordination number": {"bar": "missed, with an error in a change of 13% (15% among films), against a bar of 10% and 69% for predicting no change", "least_change_taken_as_resolved": "17%"}}}, "known_limit": "In the comparison with measurements, five of nine films with much La or Zr had a calculated κ of 1.6 to 1.8 times the measured one, though two of LaLuO₃ had a third too little. So a rise in κ that comes from adding either may not be real.", "atoms_in_the_cell": {"Al": 9, "Lu": 7, "O": 66, "Ti": 10, "Zr": 11}, "density_g_per_cm3": 5.336, "youngs_modulus_gpa": 115.803, "mean_coordination": 5.676, "mean_bond_length_angstrom": 2.037, "formation_energy_ev_per_atom": -3.473, "static_dielectric_constant": 19.335, "refractive_index": 2.082, "tauc_gap_ev": 4.579, "bulk_modulus_gpa": 78.821, "shear_modulus_gpa": 46.132, "electronic_dielectric_constant": 4.18, "hse06_gap_between_levels_at_gamma_ev": 4.407, "failures": [], "structure_from_the_learned_potential": {"cubic_cell_side_angstrom": 10.765, "positions_angstrom": {"Al": [[6.051, 10.726, 0.336], [2.898, 8.646, 6.574], [2.213, 9.27, 3.837], [3.73, 0.427, 8.642], [1.288, 9.383, 9.188], [9.033, 3.319, 0.398], [7.998, 10.096, 2.039], [2.038, 6.474, 3.918], [5.855, 3.853, 10.736]], "Lu": [[3.143, 0.248, 0.856], [9.979, 6.642, 10.34], [4.41, 7.972, 9.098], [2.381, 4.549, 0.429], [0.953, 2.007, 8.771], [7.573, 5.341, 1.76], [9.323, 4.284, 7.774]], "O": [[9.131, 4.656, 9.988], [4.874, 3.42, 6.407], [6.51, 3.896, 3.434], [9.582, 2.344, 8.311], [7.288, 4.836, 7.35], [0.91, 6.235, 0.846], [2.931, 9.506, 8.45], [2.714, 6.95, 7.32], [5.199, 6.16, 8.066], [8.434, 8.892, 3.366], [0.198, 5.644, 7.345], [0.381, 5.751, 3.836], [7.742, 0.349, 0.467], [8.195, 10.758, 8.89], [0.935, 10.459, 4.174], [1.126, 8.059, 2.833], [0.181, 10.756, 9.225], [1.118, 4.135, 9.538], [7.497, 2.123, 6.714], [10.036, 7.918, 5.081], [2.87, 6.267, 9.946], [7.104, 9.982, 6.32], [9.196, 0.025, 5.114], [5.017, 0.951, 7.4], [5.712, 8.826, 4.219], [7.274, 3.253, 0.848], [6.593, 8.06, 9.137], [7.614, 7.269, 5.8], [4.507, 4.158, 1.068], [2.222, 4.206, 2.491], [2.485, 7.883, 4.935], [2.548, 1.121, 7.329], [9.802, 10.379, 1.701], [4.065, 2.744, 3.658], [6.446, 9.363, 1.491], [5.384, 5.646, 4.983], [0.66, 7.728, 8.963], [3.315, 6.608, 2.608], [10.03, 1.9, 0.111], [8.577, 5.852, 3.649], [2.761, 1.366, 9.855], [4.282, 8.009, 0.488], [0.012, 2.608, 3.667], [7.892, 0.902, 3.004], [4.687, 8.631, 6.843], [9.112, 4.146, 5.415], [1.796, 9.4, 0.134], [3.288, 10.251, 5.391], [2.751, 4.357, 7.602], [5.186, 1.057, 1.46], [5.856, 6.305, 2.474], [3.336, 9.392, 2.489], [9.247, 9.177, 7.19], [4.847, 10.434, 9.901], [9.248, 8.865, 10.236], [0.079, 1.239, 6.638], [1.867, 1.406, 2.034], [1.149, 9.285, 6.78], [5.505, 0.856, 4.661], [5.714, 2.926, 9.293], [6.536, 5.49, 10.361], [2.061, 1.922, 5.028], [9.436, 4.087, 1.985], [8.778, 6.922, 8.408], [2.935, 5.179, 4.761], [8.913, 6.984, 1.35]], "Ti": [[6.894, 6.164, 8.72], [9.493, 0.185, 10.537], [5.411, 9.815, 5.638], [1.797, 5.585, 8.456], [8.21, 8.875, 8.794], [1.396, 0.296, 6.014], [8.316, 8.904, 5.292], [9.958, 4.346, 3.774], [6.003, 2.55, 7.588], [2.032, 2.611, 3.275]], "Zr": [[10.577, 7.638, 7.02], [8.883, 0.754, 7.112], [3.937, 1.751, 5.633], [2.306, 7.686, 1.021], [10.048, 0.701, 3.466], [4.003, 5.476, 6.485], [7.346, 5.384, 5.251], [4.439, 4.828, 3.177], [5.097, 8.13, 2.381], [9.927, 7.417, 3.025], [6.141, 1.929, 3.029]]}}, "structure_relaxed_by_dft": {"cubic_cell_side_angstrom": 10.762, "positions_angstrom": {"Al": [[6.072, 10.758, 0.314], [2.895, 8.672, 6.573], [2.197, 9.278, 3.853], [3.745, 0.471, 8.632], [1.293, 9.375, 9.159], [9.025, 3.267, 0.425], [7.993, 10.093, 2.039], [2.023, 6.481, 3.907], [5.85, 3.803, 10.746]], "Lu": [[3.172, 0.229, 0.85], [9.994, 6.607, 10.348], [4.397, 7.954, 9.092], [2.391, 4.526, 0.411], [0.935, 2.013, 8.773], [7.573, 5.329, 1.747], [9.335, 4.307, 7.78]], "O": [[9.107, 4.625, 10.035], [4.892, 3.468, 6.366], [6.528, 3.915, 3.473], [9.54, 2.337, 8.296], [7.253, 4.739, 7.37], [0.927, 6.21, 0.861], [2.939, 9.537, 8.437], [2.737, 6.98, 7.341], [5.2, 6.138, 8.06], [8.416, 8.884, 3.346], [0.222, 5.666, 7.299], [0.378, 5.754, 3.842], [7.77, 0.352, 0.461], [8.197, 10.717, 8.899], [0.924, 10.465, 4.18], [1.133, 8.054, 2.833], [0.175, 10.741, 9.198], [1.073, 4.171, 9.51], [7.458, 2.069, 6.649], [10.009, 7.95, 5.058], [2.878, 6.287, 9.952], [7.082, 9.979, 6.341], [9.161, 10.753, 5.117], [5.01, 1.016, 7.385], [5.823, 8.831, 4.233], [7.256, 3.205, 0.882], [6.593, 8.015, 9.152], [7.637, 7.213, 5.817], [4.516, 4.143, 1.085], [2.212, 4.221, 2.489], [2.457, 7.881, 4.948], [2.533, 1.151, 7.335], [9.808, 10.367, 1.709], [4.074, 2.779, 3.662], [6.433, 9.396, 1.48], [5.375, 5.699, 4.969], [0.654, 7.721, 8.946], [3.316, 6.623, 2.609], [10.051, 1.877, 0.098], [8.577, 5.839, 3.659], [2.767, 1.399, 9.859], [4.283, 8.042, 0.501], [0.024, 2.596, 3.685], [7.882, 0.905, 3.001], [4.689, 8.618, 6.82], [9.121, 4.135, 5.43], [1.792, 9.393, 0.118], [3.269, 10.234, 5.399], [2.764, 4.38, 7.598], [5.196, 1.083, 1.439], [5.854, 6.323, 2.459], [3.35, 9.407, 2.524], [9.202, 9.144, 7.191], [4.861, 10.455, 9.88], [9.26, 8.837, 10.241], [0.053, 1.246, 6.611], [1.903, 1.425, 2.017], [1.137, 9.292, 6.791], [5.475, 0.848, 4.632], [5.712, 2.895, 9.295], [6.517, 5.445, 10.368], [2.078, 1.916, 5.021], [9.428, 4.04, 2.007], [8.769, 6.851, 8.407], [2.926, 5.189, 4.751], [8.921, 6.97, 1.355]], "Ti": [[6.883, 6.124, 8.732], [9.514, 0.142, 10.542], [5.408, 9.823, 5.633], [1.79, 5.609, 8.432], [8.204, 8.842, 8.804], [1.397, 0.326, 6.018], [8.232, 8.882, 5.269], [9.967, 4.332, 3.785], [6.037, 2.641, 7.561], [2.044, 2.62, 3.27]], "Zr": [[10.567, 7.655, 6.983], [8.857, 0.732, 7.107], [3.955, 1.775, 5.638], [2.308, 7.68, 1.015], [10.021, 0.698, 3.485], [4.001, 5.513, 6.465], [7.332, 5.331, 5.236], [4.438, 4.856, 3.185], [5.108, 8.152, 2.387], [9.919, 7.414, 3.041], [6.142, 1.953, 3.018]]}}, "run_times": ["melt and quench on the learned potential PET-MAD-S 1.6 (with VASP's single points, to correct its pressure), 6 runs (98 to 103 atoms): 5,291 to 14,335 s each on 4 vCPUs (AMD EPYC).", "r²SCAN+rVV10 relaxation in VASP, 6 runs (98 to 103 atoms): 1,260 to 8,459 s each on 16 vCPUs (AMD EPYC, Intel Xeon).", "r²SCAN response to a field in VASP, 4 runs (98 to 103 atoms): 2,569 to 4,281 s each on 16 vCPUs (AMD EPYC, Intel Xeon).", "r²SCAN+rVV10 force constants in VASP, 4 runs (98 to 103 atoms): 828 to 2,090 s each on 16 vCPUs (AMD EPYC, Intel Xeon).", "r²SCAN+rVV10 elastic constants in VASP, 6 runs (98 to 103 atoms): 1,779 to 2,855 s each on 16 vCPUs (AMD EPYC, Intel Xeon).", "HSE06 levels in VASP, 4 runs (98 to 103 atoms): 230 to 601 s each on 16 vCPUs (AMD EPYC, Intel Xeon).", "r²SCAN optical spectrum in VASP, 4 runs (98 to 103 atoms): 699 to 2,424 s each on 16 vCPUs (AMD EPYC, Intel Xeon)."]}